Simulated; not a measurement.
{"step": "Mo((CH3)3CN)2(N(CH3)2)* → Mo((CH3)3CN)(N(CH3)2)* + (CH3)3CN*", "face": "β-Mo₂N(001)", "about": "Part of a network of reactions for the thermal atomic layer deposition of Mo2N on itself. The slab was cut from the crystal at rev-vdW-DF2's lattice (a = 4.244, c = 7.987 Å), and is 10.3 Å thick, with its lowest 67% of atoms held and Mo and N outermost. In rev-vdW-DF2 it had the lowest surface energy of 12 endings with the film's own formula, of 8 low-index faces that aren't polar, each in its smallest cell. In rev-vdW-DF2's tests of this slab with Cl, CO and an adatom, a finer k-mesh than the energies' moved an energy of adsorption by up to 0.03 eV (1.3%), a wider cell (where the site was the same) by 0.01 eV (0.4%), and more held layers by 0.01 eV (0.6%), where the percentages are of those energies' mean size. In rev-vdW-DF2 3.5% of the bulk crystal's phonon modes are imaginary, down to 125i cm⁻¹, so it may distort, though this slab didn't. By that functional's static energies this ending would take up more N wherever the film is stable, so a lone fragment here binds to a face that would probably be partly covered. Vibrations are taken on a rigid slab, so by the reduced mass the stretch of a bond to one of its N, other than H's, can be a quarter or more too low. The film is taken to be this form of the crystal, though it may grow in another, or be amorphous.", "method": "Plane-wave PAW DFT in our DFT code. rev-vdW-DF2 made the structures and vibrations, from starts that learned potentials proposed, and r²SCAN+rVV10, optB88-vdW and RPBE are single points on those structures. optB88-vdW is close kin to rev-vdW-DF2, so their agreement shows little, and RPBE has no dispersion, so it binds large fragments too weakly. A star marks what is adsorbed. Each fragment is alone in its cell on a clean face, where a film that grows is crowded and rough. Energies are electronic, with no zero-point energy unless they say so. The slab is Mo108N54, with its lowest 108 atoms held, in a cell of 1.62 nm² by 27.5 Å, with a dipole correction. Its k-mesh is 2×2 shifted for structures and 2×2 shifted for energies, which are extrapolated from a Gaussian smearing of 0.2 eV. Each energy had a search for lower electronic states. rev-vdW-DF2's also tested for a magnet, and the other methods have spin only where it found one. Wavenumbers are with the slab held still, so by the reduced mass the stretch of a bond to one of its atoms is too low, by up to about half where that atom is much the lighter. Reactants and products are each at their lowest found, and apart, from runs that aren't among those timed here. Atoms count as bonded within 1.22 times the sum of their covalent radii plus 0.1 Å, and hollows of different stacking aren't told apart.", "search": "The learned potential PET-MAD began 18 scans and 40 guesses with the bonds half made, and refined the lowest, which it also tried at 24 other places. Another learned potential climbed from 32 copies of the lowest tops. DFT tried 3 of the lowest paths, and a lower one may exist. Moves between sites and conformers are taken to be faster than the step. One calculator jumped between all these structures, which is the likely cause of any warning on its trajectory's energy.", "known_errors": ["Against 15 barriers of small molecules on Ru, Rh, Ir and NiAl, derived from measurements (three are those of functionals that match molecular beams, one of them RPBE), the mean absolute error was 0.41 eV (46% of the mean size) in rev-vdW-DF2, 0.50 (55%) in r²SCAN+rVV10, 0.35 (39%) in optB88-vdW and 0.16 (18%) in RPBE. On average rev-vdW-DF2 put the 7 from the gas 0.56 eV (77%) too low, the 5 splittings on the surface 0.29 eV (31%) too low and the 3 recombinations 0.28 eV (22%) too high. In rev-vdW-DF2, 29 differences between them of over 0.2 eV (0.87 on average) were 58% off, and 86% had the right sign. So rev-vdW-DF2 missed our pass mark (0.2 eV and 25%, with differences under 50% off and 85% right in sign). RPBE met it. Trends between faces are barely tested. No measured case had a halogen, a precursor or a large ligand, or was on Mo or a silicide.", "In all 26 whole reactions that were checked against tabulated enthalpies (of metal halides, carbonyls and RuO₄), all four methods put the way from the gaseous precursor to the film too far uphill, by a mean 1.6 to 1.9 eV a molecule (47% to 57% of the mean size). Their spread doesn't show this error, and how it's shared among the steps is unknown.", "A random 162 steps were searched again on PET-MAD alone, about three times as hard and from another seed. In rev-vdW-DF2 its top was over 0.1 eV lower (about 14% of a typical barrier) in 24, and that much higher in 11. Only 10 of the lower ones were converged saddles that lead to the products, and those were at most 0.5 eV lower.", "As a test of the program alone, VASP made r²SCAN+rVV10 single points on the same structures for 1099 steps of smaller fragments without spin. Its barriers differed from our DFT code's by a mean 0.004 eV (0.6% of their mean size), and by at most 0.03."], "outcome": "The top is a saddle that was converged on DFT's forces, with a negative curvature along its mode. DFT relaxations from its two sides gave the structures before and after it. Those could stop at 0.05 eV/Å, so either may be a shelf and no true minimum.", "top_above_the_reactants_eV": {"rev-vdW-DF2": 1.08, "r²SCAN+rVV10": 1.07, "optB88-vdW": 1.05, "RPBE": 1.07, "range": "0.03 eV, 3% of their mean size (0.03 eV without RPBE)"}, "reaction_energy_eV": {"rev-vdW-DF2": -0.05, "r²SCAN+rVV10": 0.09, "optB88-vdW": 0.01, "RPBE": -0.09, "range": "0.18 eV, of values near zero (0.14 eV without RPBE)", "signs": "differ"}, "rates": {"about": "By transition-state theory, at kT/h over the highest in free energy of the top and the two sides, with no tunnelling, diffusion or count of equivalent paths. Where two fragments meet, a constant is per site, and is to be multiplied by both coverages. The adsorbate's atoms vibrate harmonically on a rigid slab, with imaginary modes and those under 50 cm⁻¹ raised to that, which understates the entropy of what is loosely bound.", "°C": [200, 300, 400], "forward": {"rev-vdW-DF2_zero_point_change_to_the_top_eV": -0.01, "rev-vdW-DF2_prefactor_over_the_top_at_300_°C_per_s": "1.0e+13", "log10_rate_constant_per_s": {"rev-vdW-DF2": [1.6, 3.6, 5.0], "r²SCAN+rVV10": [1.7, 3.7, 5.1], "optB88-vdW": [1.9, 3.9, 5.3], "RPBE": [1.7, 3.8, 5.2], "range": [0.3, 0.3, 0.3], "range_without_RPBE": [0.3, 0.3, 0.3]}}, "backward": {"rev-vdW-DF2_zero_point_change_to_the_top_eV": 0.01, "rev-vdW-DF2_prefactor_over_the_top_at_300_°C_per_s": "6.2e+11", "log10_rate_constant_per_s": {"rev-vdW-DF2": [-0.4, 1.7, 3.2], "r²SCAN+rVV10": [1.2, 3.0, 4.3], "optB88-vdW": [0.6, 2.5, 3.9], "RPBE": [-0.7, 1.5, 3.0], "range": [1.9, 1.5, 1.3], "range_without_RPBE": [1.6, 1.3, 1.1]}}}, "in_rev-vdW-DF2": {"apart": {"Mo((CH3)3CN)2(N(CH3)2)*": "Mo to 4 Mo; N to 1 Mo (×3)", "Mo((CH3)3CN)(N(CH3)2)*": "Mo to 4 Mo; N to 1 Mo (×2)", "(CH3)3CN*": "N to 4 Mo"}, "along_the_path": {"before": {"eV_against_the_top_on_the_structures_mesh": -0.88, "parting_Mo1–N15_Å": 1.9, "bonded": "Mo to 4 Mo; N to 1 Mo (×3)"}, "top": {"eV_against_the_top_on_the_structures_mesh": 0.0, "parting_Mo1–N15_Å": 2.83, "bonded": "Mo to 4 Mo; N to 1 Mo (×3)"}, "after": {"eV_against_the_top_on_the_structures_mesh": -0.02, "parting_Mo1–N15_Å": 3.11, "bonded": "Mo to 4 Mo; N to 1 Mo (×3)"}}, "at_the_top": {"bonds_to_the_slab_Å": {"Mo1–Mo(s)": [2.53, 2.78, 2.79, 2.83], "N15–Mo(s)": [1.79], "N29–Mo(s)": [2.06], "N34–Mo(s)": [2.23]}, "own_bonds_Å": {"C2–C6": 1.54, "C6–C7": 1.54, "C6–C11": 1.54, "C6–N15": 1.44, "C16–C20": 1.54, "C20–C21": 1.53, "C20–C25": 1.54, "Mo1–N29": 1.9, "C20–N29": 1.47, "Mo1–N34": 2.17, "C30–N34": 1.47, "N34–C35": 1.48}, "bader_charge_e": -1.17, "bader_charges_e": {"Mo1": 0.84, "C2": 0.02, "C6": 0.4, "C7": -0.0, "C11": 0.01, "N15": -1.05, "C16": 0.01, "C20": 0.38, "C21": 0.02, "C25": -0.03, "N29": -1.11, "C30": 0.3, "N34": -1.1, "C35": 0.29}, "work_function_eV": {"clean": 4.16, "with_it": 3.22}, "d_band_centre_of_the_bonded_atoms_when_clean_eV": -0.31, "largest_move_of_a_slab_atom_Å": 0.31, "wavenumbers_cm-1": "44i 55 65 79 89 103 112 115 121 132 153 171 180 184 203 209 220 226 237 252 260 265 285 289 294 305 320 343 353 362 366 407 430 469 491 505 514 516 538 611 773 779 869 879 886 894 899 917 931 977 986 987 1003 1004 1009 1053 1074 1097 1108 1149 1171 1177 1181 1186 1194 1196 1275 1306 1325 1328 1350 1353 1362 1386 1404 1409 1413 1416 1418 1425 1428 1430 1433 1434 1435 1440 1442 1446 1457 1492 2714 2813 2824 2848 2891 2894 2895 2898 2926 2951 2959 2963 2974 2976 2991 2994 3000 3007 3017 3021 3033 3036 3046 3056", "structure_Å": "Mo1 0.00 0.00 1.59; C2 -0.23 2.71 4.21; H3 0.76 2.25 4.34; H4 -0.46 3.30 5.10; H5 -0.97 1.91 4.12; C6 -0.25 3.60 2.95; C7 -1.65 4.23 2.79; H8 -1.96 4.78 3.70; H9 -1.62 4.98 1.97; H10 -2.40 3.46 2.57; C11 0.81 4.71 3.10; H12 1.82 4.28 3.20; H13 0.60 5.33 3.98; H14 0.80 5.36 2.20; N15 0.02 2.82 1.77; C16 -1.95 -0.89 4.09; H17 -1.39 -1.79 3.79; H18 -1.23 -0.12 4.41; H19 -2.58 -1.14 4.95; C20 -2.80 -0.39 2.90; C21 -3.64 0.83 3.30; H22 -4.21 1.18 2.42; H23 -3.01 1.65 3.66; H24 -4.36 0.56 4.09; C25 -3.75 -1.53 2.49; H26 -4.37 -1.87 3.35; H27 -4.48 -1.12 1.75; H28 -3.19 -2.41 2.12; N29 -1.89 -0.05 1.80; C30 2.77 1.29 2.62; H31 2.34 2.22 2.24; H32 3.86 1.27 2.41; H33 2.65 1.26 3.72; N34 2.13 0.12 2.00; C35 2.67 -1.07 2.69; H36 2.19 -1.99 2.33; H37 3.77 -1.15 2.54; H38 2.49 -0.98 3.78; Mo(s) 2.16 0.18 -0.23; Mo(s) -2.08 0.16 -0.24; Mo(s) 0.05 2.32 0.05; Mo(s) 0.08 -1.81 -0.17"}}, "notes": ["Whatever has over nine atoms other than H is in a wider cell than the rest. Each energy is taken against its own cell's clean slab."], "doubts": ["Some of these results are doubtful; see the notes after them."], "notes_on_the_results": {"doubts": ["Mo((CH3)3CN)2(N(CH3)2)* had the program's warning on its electronic state: density in vacuum.", "Mo((CH3)3CN)(N(CH3)2)* had the program's warning on its electronic state: density in vacuum.", "The top had the program's warning on its electronic state: density in vacuum."]}, "run_times": ["a search for a fragment's poses with the learned potential PET-MAD (200 atoms): 3,340 s on 16 vCPUs (Intel Xeon).", "a search for a step's saddles with the learned potential PET-MAD (200 atoms): 3,458 s on 16 vCPUs (Intel Xeon).", "rev-vdW-DF2 search for a saddle and its ends in our DFT code, with the learned potential PET-MAD choosing the steps, 2 runs (200 atoms): 1,704 to 7,404 s each on 16 vCPUs (AMD EPYC, Intel Xeon).", "rev-vdW-DF2 relaxation of a slab in our DFT code (162 atoms): 446 s on 16 vCPUs (Intel Xeon).", "rev-vdW-DF2 single point on a slab in our DFT code, with a search for lower electronic states, 3 runs (162 to 200 atoms): 73 to 1,169 s each on 16 vCPUs (AMD EPYC, Intel Xeon).", "r²SCAN+rVV10 single point on a slab in our DFT code, with a search for lower electronic states, 2 runs (162 to 200 atoms): 229 to 401 s each on 16 vCPUs (AMD EPYC).", "optB88-vdW single point on a slab in our DFT code, with a search for lower electronic states, 2 runs (162 to 200 atoms): 88 to 137 s each on 16 vCPUs (Intel Xeon).", "RPBE single point on a slab in our DFT code, with a search for lower electronic states, 2 runs (162 to 200 atoms): 68 to 156 s each on 16 vCPUs (AMD EPYC, Intel Xeon).", "searches for saddles and their ends with a learned potential, and not DFT (200 atoms): 50 s on one shared H100.", "rev-vdW-DF2 force constants of an adsorbate by finite differences in our DFT code, 7 runs (200 atoms): 1,496 to 4,809 s each on 16 vCPUs (AMD EPYC, Intel Xeon)."]}